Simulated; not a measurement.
{"formula": "MnCo4Al3", "space_group": "Pmmm", "property": "orbital make-up of the electronic states", "method": {"name": "r²SCAN, with Löwdin's projections of the states", "program": "our DFT code", "known_error": "In our tests on 61 crystals, our DFT code and VASP agreed within 0.05 eV on a centre and 1 point on a share nine times in ten, but another choice of orbitals often changes a share by 10 to 60% of itself, and typically moves a centre by 0.1 eV, or by 0.3 for an early metal's d and 0.7 for a metal's p."}, "notes": ["Our DFT code projects the states on free atoms' orbitals, made orthogonal by Löwdin's method, and our own script averages over energy, so counts and shares are approximate.", "A shell's centre is the mean energy of the middle 80% of its filled states, over all its element's atoms, and its marks are the means around their 10% and 90% points. Its count includes its share of the bonds, so a formally empty shell has one too.", "Energies are from the Fermi level, and states are counted down to −12 eV, or −17 for Al 3p. A shell may have gaps between its marks, so its centre is a mean and needn't be a level. Weight in a distant band can pull a mark far out, and the centre too.", "Densities of states are of both spins, and are converged to about 5%, except beside narrow peaks and in dips. Those at the Fermi level are averaged over about 0.1 eV, so beside a steep edge they take in its tail.", "The rest of the states lies in shells that aren't named, such as most elements' outer s, or in no orbital, as between the atoms. Most metals' empty p shells aren't projected on, so their neighbours' counts and shares take in part of that weight.", "The remaining notes are on the crystal's structure and ground state.", "r²SCAN puts the magnetic metals Cr, Fe and Co too low in energy beside many of their compounds, so one that has been made can seem unstable, most of all where that element is among its competing phases.", "r²SCAN can give a metal moments that are too large, or that the real one lacks, and can choose the wrong order."], "values": {"filled_shells": {"Mn 3d": {"electrons_per_atom": 5.7, "centre_eV": -2.38, "lower_mark_eV": -4.4, "upper_mark_eV": -0.8}, "Co 3d": {"electrons_per_atom": 8.0, "centre_eV": -1.84, "lower_mark_eV": -3.8, "upper_mark_eV": -0.7}, "Al 3p": {"electrons_per_atom": 2.4, "centre_eV": -4.08, "lower_mark_eV": -7.7, "upper_mark_eV": -1.4}}, "states_at_the_fermi_level_per_eV_per_atom": 0.33, "mean_states_per_eV_per_atom_in_ranges_from_the_fermi_level": {"−1.5 to 0 eV": 1.47, "−0.3 to 0 eV": 0.39, "0 to 0.3 eV": 0.35, "0 to 1.5 eV": 0.37}, "shares_at_the_fermi_level_percent": {"Co 3d": 61, "Mn 3d": 14, "Al 3p": 13, "the rest": 12}, "states_at_the_fermi_level_per_eV_per_atom_of_its_element": {"Mn 3d": 0.37, "Co 3d": 0.4, "Al 3p": 0.11}}, "structure": {"cell": {"a": 2.896, "b": 3.985, "c": 7.972}, "sites": [["Mn", "1a", 0, 0, 0], ["Co", "1f", 0.5, 0.5, 0], ["Co", "1h", 0.5, 0.5, 0.5], ["Co", "2s", 0.5, 0, 0.2528], ["Al", "1c", 0, 0, 0.5], ["Al", "2r", 0, 0.5, 0.2466]], "relaxed_in": "r²SCAN", "starting_structure": "a calculated one from the Alexandria database"}, "ground_state": {"method": "r²SCAN", "program": "our DFT code", "energy_above_hull_meV_per_atom": 20, "magnetic_order": "ferrimagnetic"}, "notes_on_the_results": {"notes": ["Within 1.5 eV of the Fermi level the density of states, per eV and atom and averaged over about 0.1 eV, is highest (2.44) at −1.25 eV. It stays above half of that from −2.08 to −0.58 eV. Within 1.5 eV of the Fermi level it is lowest (0.24) at +0.80 eV."]}, "run_times": {"this_property": ["Our DFT code, r²SCAN single point with density of states (8 atoms, 540 k-points, 3,519-point k-mesh for the density of states, spin-polarised): 32 s on 16 vCPUs (AMD EPYC)."]}}